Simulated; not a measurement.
{"formula": "Tl3Sm2TmSe6", "space_group": "C2/m", "property": "band gap", "method": {"name": "HSE06, without phonons or spin–orbit coupling, but for the values that name the coupling", "program": "our DFT code", "known_error": "In our tests on six semiconductors with 4f electrons in the core, HSE06's gap was narrower than the measured one, mostly an edge of absorption, by 0.35 eV on average and by up to 0.6."}, "notes": ["HSE06's band edges were sought on its k-mesh, at points where the ground state's bands lie at or near their edges, and where its own levels pointed to a narrower gap. So a place that symmetry doesn't fix is usually taken from those bands, and is only rough.", "Real 4f levels can lie within the gap, and absorb light below it.", "Coordinates of k are in the reciprocal axes of the conventional cell.", "The remaining notes are on the crystal's structure and ground state.", "Sm and Tm are calculated as trivalent, with their 4f electrons held in the core, so those moments and levels are left out. Their PAW files are pslibrary's, regenerated with an added f projector that was set by agreement with VASP.", "Sm's empty 4f level may really lie below the conduction band, and narrow the gap. Tm's empty 4f level may really lie below the conduction band, and narrow the gap.", "The ground state's values with spin–orbit coupling are our DFT code's without it, plus the changes that VASP finds in r²SCAN, since our DFT code can't add it with our PAW files that hold 4f electrons in the core."], "values": {"band_gap_eV": 1.68, "gap_type": "indirect", "valence_top_at": "zone-boundary point k = (0, 0, 0.5)", "conduction_bottom_at": "near k = (0.65, 0, −0.57)", "least_direct_gap_eV": 2.19, "least_direct_gap_at": "zone-boundary point k = (0, 0, 0.5)", "band_gap_with_spin_orbit_eV": 1.62, "least_direct_gap_with_spin_orbit_eV": 2.01}, "structure": {"cell": {"a": 7.225, "b": 12.509, "c": 8.052, "beta": 107.39}, "sites": [["Tl", "2a", 0, 0, 0], ["Tl", "4g", 0, 0.3311, 0], ["Sm", "4h", 0, 0.1664, 0.5], ["Tm", "2d", 0, 0.5, 0.5], ["Se", "4i", 0.2453, 0, 0.7096], ["Se", "8j", 0.2311, 0.3377, 0.707]], "relaxed_in": "r²SCAN+rVV10", "starting_structure": "a calculated one from the Alexandria database"}, "ground_state": {"method": "r²SCAN+rVV10", "program": "our DFT code", "energy_above_hull_meV_per_atom": 3, "band_gap_eV": 1.39, "band_gap_with_spin_orbit_eV": 1.33, "magnetic_order_without_4f_moments": "none"}, "notes_on_the_results": {"notes": ["The gap with spin–orbit coupling is HSE06's, less the 0.06 eV that the coupling takes from the gap in VASP's r²SCAN on this structure. That is only an estimate. The least direct gap with it is estimated in the same way. The coupling can't be added in our DFT code, since our PAW files with 4f electrons in the core are only scalar-relativistic."]}, "run_times": {"this_property": ["Our DFT code, HSE06 single point with band energies (12 atoms, 45 k-points, bands at 9 k-points): 8.1 min on 16 vCPUs (Intel Xeon)."]}}